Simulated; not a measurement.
{"what": "Modifying a surface, as before an etch: added Cl, on TiN(111), with a full layer of O in the places of the next N", "coverage": "3 Cl atoms in the cell, which is 3.2 per nm², or 1/4 for each (1×1) cell of the unreconstructed face", "series": "The coverage changes, through 3, 6, 9, 12 and 18 in the cell.", "method": "Plane-wave PAW DFT in our DFT code, with a smooth cutoff centred on 570 eV, a shifted 3×3 mesh, a dipole correction, and Gaussian smearing of 0.2 eV, extrapolated to zero. Slabs and gases were relaxed in r²SCAN+rVV10. RPBE and rev-vdW-DF2 are single points on the r²SCAN+rVV10 structures and lattice, and of those only rev-vdW-DF2 has dispersion. The cell keeps the untreated lattice, so a modified layer can be strained. Energies have no zero-point, thermal or spin–orbit terms, and none is a barrier. Each slab's energy had a search for lower electronic states, spin-polarised ones included. Each gas is the lowest of a few shapes, in each functional's own lowest spin, which needn't be the measured ground state.", "starting_surface": "Ti₄₈N₃₆O₂₄, over 92.7 Å². The slab was cut from the bulk crystal, with 7 atomic layers, of which 4 are Ti. The lowest 3 are held at the bulk's places. A held layer of O covers its back. The full, ordered layer is an idealised ending.", "search": "Basin hopping with short anneals, on the learned potentials PET-MAD-XS and PET-MAD-S (1.6), which have no spin, tried 6,149 structures, with the added atoms on the surface, in its bonds and beneath it. The lowest structures with other added elements were also tried here, first on a learned potential. The surface's own atoms could move, but none was added or lost. A structure didn't count if a molecule had come off, if two like added atoms had bonded, if one lay among the held atoms, or if it stood over 6 Å above the starting top. DFT calculated 8 of them and relaxed 2, with PET-MAD-S choosing the optimiser's steps. DFT ranked them without spin, apart from the few that had a search for lower states, and then tried 5 of the others again with spin. The lowest in this cell needn't be the real surface's form, nor one that it can reach.", "known_errors": "This surface's values haven't been checked against measurements. On elemental metals, r²SCAN+rVV10 overbound 14 measured adatoms by a mean 12% of their bonds (0.41 eV), and RPBE erred by 5%. Against nine measured enthalpies of reactions among main-group gases, the bare electronic energies were off by a mean 2% (0.16 eV) in r²SCAN+rVV10, 8% in RPBE, 5% in rev-vdW-DF2 and 2% in HSE06. Against four of tungsten's fluorides, which also lack spin–orbit coupling, r²SCAN+rVV10 overbound by a mean 7% (0.9 eV). Removal energies haven't been checked against measurements, and aren't etch rates. They can jump by several eV between coverages, with how well the hole heals. Of about 1,600 whose remaining atoms another calculation also reached, a fifth were over 10% lower with the rest in its lowest known form. RPBE's removal energies can be far below the others'. In one test each on Si, TiN and HfO₂, relaxing the slabs in RPBE at its own volume raised them by 1, 5 and 19% (up to 0.65 eV), which closed under a fifth of that difference. A second search, twice as hard and from another seed, ended over 0.05 eV a cell above or below the first in 3 of 78 plain overlayers, and in 33 of 76 rebuilt layers. Those 33 differed by a median 3% of the mean reaction energy (0.04 eV), and four by over 10%. On the same structures and one k-point, VASP differed from our DFT code by a mean 0.7% in both 173 reaction energies (0.01 eV) and 100 removal energies (0.03 eV). Lower structures can still have been missed. A rebuilt layer's shift of levels depends on the structure that its search ended in, which all the methods share. In 76 such layers a second search moved it by a mean 22% (0.24 eV) in r²SCAN+rVV10, and by up to 2 eV, with a change of sign. It moved 78 plain overlayers' shifts by a mean 4%, and seven of those by 0.05 to 0.5 eV.", "lowest_structure_in_r²SCAN+rVV10": "Back bonds broken in the cell: 9. Added atoms that lie beneath a neighbour: 0. Atoms other than H, N, O, S and halogens that lie over 1.2 Å from the starting places that they best match: 3 Ti (up to 1.6 Å; 3 lifted by over 1.5 Å, and at most 1.6).", "reaction_energies_eV (negative is downhill)": [{"reaction": "1/2 Cl₂(g) → Cl(surface)", "mean_from_the_starting_surface": {"r²SCAN+rVV10": -2.17, "RPBE": -2.07, "rev-vdW-DF2": -1.92}, "methods_on_its_sign": "they agree"}, {"reaction": "Cl(g) → Cl(surface)", "mean_from_the_starting_surface": {"r²SCAN+rVV10": -3.48, "RPBE": -3.36, "rev-vdW-DF2": -3.34}, "methods_on_its_sign": "they agree"}, {"reaction": "HCl(g) → Cl(surface) + 1/2 H₂(g)", "mean_from_the_starting_surface": {"r²SCAN+rVV10": -1.21, "RPBE": -1.16, "rev-vdW-DF2": -1.06}, "methods_on_its_sign": "they agree"}], "taking_off_an_atom": {"about": "The energy to take one atom of the surface into the gas, alone or with ligands from within 5 Å. PET-MAD-S ranked up to 12 unlike atoms that have enough within that reach, mostly with only their own and the nearest others, and DFT relaxed what the easiest of those left behind. That had no further search, so each value is an upper bound on its reaction's energy in this cell. A lone atom was taken from a modified site. Bonds and moves are net changes, since a like atom can drop into the hole. Only these products were tried.", "from_this_surface": [{"leaves_as": "TiCl(g)", "its_unpaired_electrons_in_r²SCAN+rVV10": 3, "energy_eV": {"r²SCAN+rVV10": 7.8, "RPBE": 7.04, "rev-vdW-DF2": 8.16}, "methods_on_the_sign": "they agree", "bonds_cut": {"Ti–O": 3}, "its_ligands": "It had 1 of its 1 ligand already.", "atoms_tried": 2, "largest_move_of_the_rest_Å": 0.24}], "from_the_starting_surface": [{"leaves_as": "Ti(g)", "its_unpaired_electrons_in_r²SCAN+rVV10": 4, "energy_eV": {"r²SCAN+rVV10": 8.48, "RPBE": 7.78, "rev-vdW-DF2": 9.11}, "methods_on_the_sign": "they agree", "bonds_cut": {"Ti–N": 3, "Ti–O": 3}, "atoms_tried": 1, "largest_move_of_the_rest_Å": 0.24}]}, "the_modified_layer": {"about": "All in r²SCAN+rVV10, as means over each group. For the surface's own atoms, two numbers are the values before and after the modification. Bonds are judged by distance. A back bond joins two of the starting surface's atoms, other than H and terminal groups, and counts as broken once it's 25% longer or another atom has gone into it. ICOHP (more negative for a stronger covalent bond, and not a bond energy) and the bond order ICOBI come from our DFT code's own, still provisional projection, and compare only between bonds of the same elements. Bader's charges are left out where their basins are in doubt. Löwdin's depend on the projection, and show only trends.", "added_atoms": [{"atoms": "3 Cl, bonded to 1 Ti", "height_over_those_Å": 2.19, "Bader_charge_e": -0.54, "Löwdin_charge_e": -0.28, "Cl–Ti": {"length_Å": 2.19, "ICOHP_eV": -5.12, "ICOBI": 1.05}}], "lowest_and_highest_added_atom_over_the_starting_top_Å": [2.89, 2.89], "mean_distance_to_the_nearest_like_added_atom_Å": {"Cl": 5.97}, "the_surface's_atoms": [{"atoms": "3 lifted Ti, bonded to 1 Cl of the added atoms", "rise_Å": 1.63, "Bader_charge_e": [2.09, 2.21], "change_of_Löwdin_charge_e": 0.17, "back_bonds_an_atom": {"before": 6.0, "kept": 3.0, "broken": 3.0}, "kept_back_bonds": {"to": "O", "length_Å": [1.957, 1.831], "ICOHP_eV": [-4.21, -5.74], "ICOBI": [0.599, 0.924]}}], "broken_back_bonds_in_the_cell": 9}, "levels_eV": {"work_function_before_and_after": {"r²SCAN+rVV10": [5.63, 5.82], "RPBE": [5.37, 5.67], "rev-vdW-DF2": [5.81, 5.95]}, "its_change": {"r²SCAN+rVV10": 0.19, "RPBE": 0.3, "rev-vdW-DF2": 0.14}}, "other_structures": {"others_that_r²SCAN+rVV10_relaxed_to_within_0.01_to_0.2_eV_a_cell": 1}, "structure": {"about": "Relaxed in r²SCAN+rVV10, in Cartesian Å, and without its 60 deepest atoms.", "cell": [[10.347, 0.0, 0.0], [-5.174, 8.961, 0.0], [0.0, 0.0, 29.0]], "added": ["Cl 8.62 0.00 14.12", "Cl 3.45 2.99 14.12", "Cl -1.73 5.98 14.12"], "others": ["Ti -1.72 5.98 11.93", "Ti 3.45 2.99 11.93", "Ti 8.62 0.00 11.93", "O -2.58 7.47 11.30", "O 2.59 1.50 11.30", "O 0.00 5.98 11.30", "O 2.59 4.48 11.30", "O 2.59 7.47 11.30", "O 7.76 1.49 11.30", "O 5.17 2.99 11.30", "O 10.34 0.00 11.30", "O -2.58 4.49 11.30", "O 0.00 2.99 11.23", "O 5.17 0.00 11.23", "O 5.17 5.98 11.23", "Ti 6.02 7.44 10.22", "Ti 0.84 4.45 10.22", "Ti 6.02 1.46 10.22", "Ti 0.84 1.53 10.22", "Ti 0.84 7.50 10.22", "Ti 6.02 4.52 10.22", "Ti -1.69 2.99 10.22", "Ti 3.49 0.00 10.22", "Ti 3.49 5.98 10.22", "N 1.73 0.00 9.07", "N 1.73 5.98 9.07", "N 6.90 2.99 9.07", "N 1.65 2.99 9.00", "N -0.83 4.42 9.00", "N 4.35 1.43 9.00", "N 6.83 0.00 9.00", "N 4.35 7.41 9.00", "N 6.83 5.98 9.00", "N -0.83 7.53 9.00", "N 4.35 4.54 9.00", "N -0.83 1.56 9.00", "Ti 10.32 0.00 7.88", "Ti -0.02 5.98 7.88", "Ti 5.15 2.99 7.88", "Ti 2.60 4.46 7.88", "Ti -2.57 7.45 7.88", "Ti 7.77 1.47 7.88", "Ti -2.57 4.50 7.88", "Ti 2.60 1.52 7.88", "Ti 2.60 7.49 7.88", "Ti 5.17 0.00 7.72", "Ti 5.17 5.98 7.72", "Ti 0.00 2.99 7.72"]}, "run_times": ["r²SCAN+rVV10 relaxation of the starting surface in our DFT code, with other functionals' single points (108 atoms): 2,402 s on 16 vCPUs (AMD EPYC).", "r²SCAN+rVV10 relaxations of a gas in our DFT code, with other functionals' single points, 6 runs (1 to 2 atoms): 29 to 2,824 s each on 8 vCPUs (AMD EPYC).", "relaxations with the treatment undone, on the learned potential PET-MAD-S (1.6): 40 s on 32 vCPUs (Intel Xeon).", "r²SCAN+rVV10 relaxations of the surfaces that products leave behind, in our DFT code, with other functionals' single points, 3 runs (107 to 109 atoms): 878 to 1,556 s each on 32 vCPUs (AMD EPYC, AMD EPYC 9755, Intel Xeon).", "basin hopping on the learned potentials PET-MAD-XS and PET-MAD-S (1.6), 2 runs (111 atoms): 1,213 to 1,323 s each on 16 vCPUs (AMD EPYC).", "r²SCAN+rVV10 relaxations of a coverage's candidates in our DFT code, with other functionals' single points, 2 runs (111 atoms): 4,721 to 6,812 s each on 32 vCPUs (Intel Xeon).", "relaxations with a learned potential, and not DFT (111 atoms): 1 s on one shared H100."]}